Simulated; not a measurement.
{"formula": "K2CaSi4O10", "space_group": "P-1", "property": "orbital make-up of the electronic states", "method": {"name": "r²SCAN, with Löwdin's projections of the states", "program": "our DFT code", "known_error": "In our tests on 61 crystals, our DFT code and VASP agreed within 0.05 eV on a centre and 1 point on a share nine times in ten, but another choice of orbitals often changes a share by 10 to 60% of itself, and typically moves a centre by 0.1 eV, or by 0.3 for an early metal's d and 0.7 for a metal's p."}, "notes": ["Our DFT code projects the states on free atoms' orbitals, made orthogonal by Löwdin's method, and our own script averages over energy, so counts and shares are approximate.", "A shell's centre is the mean energy of the middle 80% of its filled states, over all its element's atoms, and its marks are the means around their 10% and 90% points. Its count includes its share of the bonds, so a formally empty shell has one too.", "What a shell has below the lowest energy that is counted, as in the 2s bands of N, O and F, is left out, so its count can be short.", "Energies are from the valence-band top, and states are counted down to −12 eV, or −17 for K 3p. A shell may have gaps between its marks, so its centre is a mean and needn't be a level. Weight in a distant band can pull a mark far out, and the centre too.", "The shares of the highest filled and the lowest empty state are means over any states that are degenerate with them. Those within 0.3 eV can differ, since a flatter band nearby can outweigh that state.", "The empty d shell of Ca is projected on for the shares, and not for the counts.", "The d shell of Ca is wide enough to take in part of the neighbours' states, so its weight in the filled states can be too high.", "The remaining notes are on the crystal's structure and ground state.", "The gap in r²SCAN is typically 20 to 30% too narrow, by our tests."], "caution": "Some of these results are doubtful; see the notes after them.", "values": {"filled_shells": {"K 3p": {"electrons_per_atom": 6.0, "centre_eV": -11.16, "lower_mark_eV": -11.5, "upper_mark_eV": -10.8}, "Si 3p": {"electrons_per_atom": 0.9, "centre_eV": -4.49, "lower_mark_eV": -7.3, "upper_mark_eV": -1.5}, "O 2p": {"electrons_per_atom": 5.2, "centre_eV": -2.51, "lower_mark_eV": -6.4, "upper_mark_eV": -0.4}}, "shares_within_0.3_eV_of_the_valence_band_top_percent": {"O 2p": 95, "Si 3p": 2, "Ca 3d": 1, "the rest": 2}, "shares_within_0.3_eV_of_the_conduction_band_bottom_percent": {"O 2p": 2, "Ca 3d": 2, "Si 3p": 1, "the rest": 95}, "shares_of_the_highest_filled_state_percent": {"O 2p": 96, "Si 3p": 1, "the rest": 2}, "shares_of_the_lowest_empty_state_percent": {"Ca 3d": 2, "O 2p": 1, "Si 3p": 1, "the rest": 97}}, "structure": {"cell": {"a": 7.094, "b": 8.455, "c": 10.266, "alpha": 104.63, "beta": 100.65, "gamma": 113.55}, "sites": [["K", "2i", 0.1567, 0.3191, 0.4991], ["K", "2i", 0.2087, 0.6893, 0.9254], ["Ca", "2i", 0.2562, 0.2073, 0.0922], ["Si", "2i", 0.1204, 0.8798, 0.2403], ["Si", "2i", 0.281, 0.6146, 0.3106], ["Si", "2i", 0.3129, 0.1419, 0.751], ["Si", "2i", 0.4106, 0.8159, 0.6383], ["O", "2i", 0.0728, 0.1302, 0.6902], ["O", "2i", 0.0806, 0.9104, 0.093], ["O", "2i", 0.1359, 0.6863, 0.2192], ["O", "2i", 0.1782, 0.3975, 0.2421], ["O", "2i", 0.2722, 0.6729, 0.4733], ["O", "2i", 0.2776, 0.9332, 0.6716], ["O", "2i", 0.3466, 0.0467, 0.361], ["O", "2i", 0.4039, 0.2124, 0.9178], ["O", "2i", 0.4215, 0.7065, 0.7408], ["O", "2i", 0.4658, 0.2776, 0.682]], "relaxed_in": "r²SCAN", "starting_structure": "a calculated one from the Open Quantum Materials Database"}, "ground_state": {"method": "r²SCAN", "program": "our DFT code", "energy_above_hull_meV_per_atom": 0, "magnetic_order": "none"}, "notes_on_the_results": {"notes": ["The highest energy at which K 3p holds most of the states is −10.74 eV, and the next band begins 1.65 eV above that.", "The rest of the states lies in shells that aren't named, such as most elements' outer s, or in no orbital, as between the atoms. At the conduction-band bottom it is so large that the named shells are a poor description. Most metals' empty p shells aren't projected on, so their neighbours' counts and shares take in part of that weight."]}, "run_times": {"this_property": ["Our DFT code, r²SCAN single point with density of states, 2 runs (34 atoms, 48 k-points, 432-point k-mesh for the density of states): 3.0 min each on 16 vCPUs (Intel Xeon).", "Of these, the runs added for the analysis of the shells (methods run: r²SCAN) used 47 vCPU-minutes.", "Of these, the runs added for the analysis of the band edges (methods run: r²SCAN) used 47 vCPU-minutes.", "A calculation may also rest on runs that weren't added for it."]}}